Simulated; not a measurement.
{"material": "perovskite NaNbO₃, stress-free", "wanted": "its permittivity, soft modes and gap, as a capacitor's dielectric", "series": ["perovskite NaMO₃, stress-free: M changes", "perovskite ANbO₃, stress-free: A changes"], "method": "Plane-wave PAW DFT in VASP 6.6.1 (a patched build, r10), at 0 K and without spin, in a neutral periodic cell, Na₄Nb₄O₁₂. It has a cutoff of 600 eV, mostly the GW potentials, a correction for Pulay stress, and 16 k-points, moved a quarter of a step off Γ. The learned potential PET-MAD searched for distortions from 34 shaken starts, and PBEsol relaxed its lowest 3 minima and went on from the lowest. Each functional relaxed the atoms and the lattice itself, and went on downhill wherever a vibration at Γ was unstable, alone or with a strain, whose stiffness was taken from the learned potential. So only distortions with this cell's period were tried. Force constants are by central differences: along all 57 directions in PBEsol, and along the soft and polar ones (15 in r²SCAN+rVV10 and 14 in the LDA) in the others, with PBEsol's between the rest. Optical permittivities and Born charges are by perturbation theory, which VASP doesn't have for meta-GGAs. So each permittivity that is labelled r²SCAN+rVV10 has that functional's structure and forces, but PBEsol's optical part and Born charges on that structure. For fields of 1 MV/cm, the atoms are relaxed at fixed strain under the field's forces on their zero-field Born charges, with the symmetry that the field leaves. Gaps are on a finer mesh through Γ. A hybrid's is for the r²SCAN+rVV10 structure, as PBEsol's gap there plus the hybrid's change from it on a coarse mesh. The dielectric-dependent hybrid is PBE0 with its share of exact exchange set to 1 over PBEsol's mean optical permittivity there. In r²SCAN+rVV10 the force on an atom of Na has a numerical ripple as it crosses the real-space grid. That was measured by sliding the whole crystal rigidly, at one k-point, and taken off the force constants, though some of it remains in the structure and in the values in a field. ", "definitions": "Permittivities are relative and at fixed strain, for one domain with classical ions at 0 K, and have no part from moving walls, hopping defects or carriers. a, b and c are the conventional axes of the ideal perovskite structure, as this cell deforms them. Where it shears them, values along a, b and c are along the three perpendicular directions that lie nearest to them. A mean is a third of the trace. A numerical range is for every force constant being 0.1 eV/Å² stiffer or softer, and a permittivity is given as over a value where a direction that carries a dipole is too flat to resolve. The permittivity between two fields is the change in electric displacement over the change in field, each applied to the relaxed cell. An axis's soft mode is the lowest transverse vibration that gives at least a tenth of the ions' permittivity along it, or else the one that gives most. Where several give about a tenth, a slight change in the forces can change which that is. A negative frequency is an imaginary one. A polar distortion is one that allows a polarisation which the ions on their ideal sites wouldn't, and may be only a dopant's off-centring. Shifts are from the nearest ideal sites, less the anions' mean shift. Their polarisation has no part from the electrons, and includes that of the atoms that move around a dopant or vacancy, which isn't ferroelectricity. Space groups hold within 0.012 Å, and coordinations are Hoppe's effective ones. A cell's framework is the bonds of the cations on Nb's sites, up to 1.3 times each one's mean length. The cell counts as its phase while it keeps most of the ideal framework's bonds, gains few others, and keeps roughly its shape, so it may be tilted, distorted, or rebuilt around a dopant.", "known_errors": ["Against measurements, where the first method is judged by marks that were set beforehand. In these checks alone, a cell with any polar distortion counts as having a 1/ε of 0, since none of the measured crystals is ferroelectric.", "1/ε of titanates and KTaO₃ at room temperature, in r²SCAN+rVV10, PBEsol and the LDA: 5 values are off by a mean 46%, 61% and 32%, or with signs −43%, −61% and −12% (mark 20%). That misses. Scored again afterwards, with each polar cell's own permittivity: 5 values are off by a mean 36%, 42% and 32%, or with signs −33%, −41% and −12%.", "1/ε of rutile, titanates and BaZrO₃ under 50 K, in r²SCAN+rVV10, PBEsol and the LDA: 6 values are off by a mean 32%, 49% and 31%, or with signs −27%, −49% and −2.7% (mark 20%). That misses.", "1/ε between undoped oxides or their axes, in r²SCAN+rVV10, PBEsol and the LDA: 20 changes are off by 23%, 24% and 26% of their mean size (mark 50%); the sign is right in 20, 20 and 20 of 20 (mark 80%). That passes. Scored again afterwards, with each polar cell's own permittivity: 20 changes are off by 24%, 26% and 26% of their mean size; the sign is right in 20, 19 and 20 of 20.", "Whether a crystal, alloy or strained film is ferroelectric when cold, in r²SCAN+rVV10, PBEsol and the LDA: it's right in 17, 15 and 17 of 19 (mark 80%). That passes.", "SrTiO₃'s permittivity between ±1 MV/cm at room temperature, from a fit that is probably extrapolated, and which of two directions in rutile a field lowers more, in r²SCAN+rVV10, PBEsol and the LDA: 1 value is off by 39%, 54% and 17%, or with signs 39%, 54% and 17% (mark 30%); the sign is right in 1, 1 and 1 of 1 (mark 100%). That misses.", "Undoped oxides' soft modes at room temperature, in r²SCAN+rVV10, PBEsol and the LDA: 11 values are off by a mean 17%, 27% and 15%, or with signs −14%, −27% and −9% (mark 15%). That misses.", "Undoped oxides' lattice constants at room temperature, in r²SCAN+rVV10, PBEsol and the LDA: 12 values are off by a mean 0.2%, 0.3% and 1.2%, or with signs −0.2%, −0.3% and −1.2% (mark 0.5%). That passes.", "Undoped oxides' optical permittivity, which for the first method is PBEsol's on its structure, in r²SCAN+rVV10, PBEsol and the LDA: 7 values are off by a mean 15%, 16% and 15%, or with signs 15%, 16% and 15% (mark 10%). That misses.", "Undoped oxides' gaps, mostly optical ones, in HSE06, the dielectric-dependent hybrid, r²SCAN+rVV10, PBEsol and the LDA: 18 values are off by a mean 8%, 6%, 29%, 42% and 40%, or with signs −2.6%, 3.0%, −29%, −42% and −40% (mark 10%); 11 changes are off by 38%, 20%, 38%, 48% and 43% of their mean size (mark 50%); the sign is right in 10, 11, 10, 9 and 10 of 11 (mark 80%). That passes.", "A ferroelectric cell's permittivity is that of one frozen domain. So a dopant or strain that makes it more polar can lower it here, and yet raise it at room temperature, by bringing the Curie point nearer. No such permittivity has a check against measurements.", "A finer k-mesh moved a soft mode's force constant by up to 0.1 eV/Å² in rutile, anatase and SrTiO₃, which is about 3% of a permittivity of 100, and 30% of one of 1,000. Equivalent axes can differ by as much. Four cases were repeated whole on finer meshes, which moved their gaps by under 1%.", "In the first 63 repeats in Quantum ESPRESSO, with other potentials, PBEsol's 1/ε differed by a median 3%. Soft crystals differed more: KTaO₃'s permittivity was about 330 here and 2,500 there, and BaO's 109 and 75.", "The learned potential slightly favours polar forms. Of the first 135 cells that were searched again from another seed, two ended lower, by 1 and 4 meV per formula unit. "], "doubts": ["Some of these results are doubtful; see the notes after them."], "static_permittivity_along_a_b_c": {"r²SCAN+rVV10": [40.9, 40.9, 42.5], "PBEsol": [52.3, 52.3, 52.3], "LDA": [51.8, 51.8, 51.8]}, "mean_static_permittivity": {"r²SCAN+rVV10": 41.4, "PBEsol": 52.3, "LDA": 51.8}, "principal_static_permittivities": {"r²SCAN+rVV10": [30.4, 46.5, 47.3], "PBEsol": [36.9, 60.0, 60.0], "LDA": [40.1, 57.7, 57.7]}, "optical_permittivity_along_a_b_c": {"PBEsol on the r²SCAN+rVV10 structure": [5.32, 5.32, 5.33], "PBEsol": [5.4, 5.4, 5.4], "LDA": [5.51, 5.51, 5.51]}, "along c (the most polarisable axis in PBEsol)": {"static_permittivity's_numerical_range": {"r²SCAN+rVV10": [40.9, 44.5], "PBEsol": [49.2, 56.9], "LDA": [49.5, 54.8]}, "permittivity_between_fields_of_±1_MV_per_cm": {"r²SCAN+rVV10": 42.8, "PBEsol": 55.1, "LDA": 53.5}, "polarisation_gained_in_each_field_uC_per_cm2": {"r²SCAN+rVV10": [3.38, 4.01], "PBEsol": [3.83, 5.74], "LDA": [3.88, 5.42]}, "energy_stored_in_each_field_J_per_cm3": {"r²SCAN+rVV10": [1.58, 2.21], "PBEsol": [1.78, 3.12], "LDA": [1.83, 2.89]}}, "soft_mode_along_a_b_c_per_cm": {"r²SCAN+rVV10": [104, 104, 104], "PBEsol": [82, 82, 82], "LDA": [95, 95, 95]}, "its_share_of_the_ions'_permittivity": {"r²SCAN+rVV10": [0.23, 0.23, 0.3], "PBEsol": [0.32, 0.32, 0.32], "LDA": [0.3, 0.3, 0.3]}, "the_cell's_lowest_and_highest_optical_vibration_per_cm": {"PBEsol": [82, 903]}, "gap_eV": {"r²SCAN+rVV10": 3.31, "PBEsol": 2.7, "LDA": 2.72, "HSE06": 4.3, "dielectric-dependent hybrid": 4.52}, "dielectric-dependent_hybrid's_share_of_exact_exchange": 0.188, "space_group": {"r²SCAN+rVV10": "Cc, with a polar distortion", "PBEsol": "R3c, with a polar distortion", "LDA": "R3c, with a polar distortion"}, "a_b_c_A": {"r²SCAN+rVV10": [3.897, 3.897, 3.894], "PBEsol": [3.91, 3.91, 3.909], "LDA": [3.865, 3.865, 3.865]}, "angles_deg": {"r²SCAN+rVV10": [89.1, 90.9, 90.9], "PBEsol": [89.3, 90.7, 90.7], "LDA": [89.1, 90.9, 90.9]}, "volume_per_formula_unit_A3": {"r²SCAN+rVV10": 59.13, "PBEsol": 59.74, "LDA": 57.7}, "mean_polar_shift_of_Nb_along_a_b_c_A": {"r²SCAN+rVV10": [-0.127, 0.127, 0.123], "PBEsol": [-0.115, 0.115, 0.115], "LDA": [-0.107, 0.107, 0.107]}, "polarisation_of_the_ions'_shifts_by_formal_charges_uC_per_cm2": {"r²SCAN+rVV10": 39.4, "PBEsol": 35.2, "LDA": 35.2}, "mean_angle_at_the_anions_that_join_octahedra_deg": {"r²SCAN+rVV10": 154.4, "PBEsol": 157.1, "LDA": 155.0}, "what_explains_them_in_r²SCAN+rVV10": {"by_element": {"Na": {"mean_bond_A": 2.442, "shortest_bond_A": 2.357, "coordination": 6.3, "largest_shift_A": 0.37, "mean_PBEsol_born_charge_along_a_b_c_e": [1.1, 1.1, 1.1]}, "Nb": {"mean_bond_A": 1.959, "shortest_bond_A": 1.887, "coordination": 5.4, "largest_shift_A": 0.22, "mean_PBEsol_born_charge_along_a_b_c_e": [7.54, 7.54, 7.57]}, "O": {"largest_shift_A": 0.4, "mean_PBEsol_born_charge_along_a_b_c_e": [-2.88, -2.88, -2.89]}}, "framework's_bonds": {"ideal": 24, "lost": 0, "new": 0}, "valence_edge": {"over_the_mean_potential_at_the_oxygen_cores_eV": 122.04, "elements'_shares": {"O": 0.98}}, "conduction_edge": {"over_the_mean_potential_at_the_oxygen_cores_eV": 125.34, "elements'_shares": {"Nb": 0.85, "O": 0.15}}}, "r²SCAN+rVV10_structure": {"cell_A": [[3.866, 3.866, 0.0], [3.928, -3.928, -0.061], [0.061, -0.061, -7.789]], "fractional_positions": {"Na": "0.0000 0.9630 0.4822; 0.0000 0.9630 0.9822; 0.5000 0.4630 0.4822; 0.5000 0.4630 0.9822", "Nb": "0.0001 0.4852 0.7428; 0.9999 0.4852 0.2428; 0.4999 0.9852 0.7428; 0.5001 0.9852 0.2428", "O": "0.9271 0.5195 0.5063; 0.0729 0.5195 0.0063; 0.2894 0.3027 0.7229; 0.5729 0.0195 0.5063; 0.2163 0.2296 0.2958; 0.4271 0.0195 0.0063; 0.2106 0.8027 0.7229; 0.2837 0.7296 0.2958; 0.7837 0.2296 0.7958; 0.7163 0.7296 0.7958; 0.7106 0.3027 0.2229; 0.7894 0.8027 0.2229"}}, "notes_on_the_results": {"doubts": ["The functionals end in different space groups, which adds to their differences.", "In r²SCAN+rVV10, PBEsol and the LDA the cell is polar, so its permittivity may be a frozen ferroelectric's, and far from that at room temperature."]}, "run_times": ["a search with the learned potential PET-MAD, 4 runs (10 to 20 atoms): 28 to 112 s each on 16 vCPUs (AMD EPYC, Intel Xeon).", "PBEsol relaxation in VASP, 10 runs (10 to 20 atoms): 38 to 296 s each on 16 vCPUs (AMD EPYC, Intel Xeon).", "PBEsol forces on displaced atoms in VASP, 2 runs (20 atoms): 785 to 839 s each on 16 vCPUs (AMD EPYC).", "r²SCAN+rVV10 relaxation in VASP, 6 runs (10 to 20 atoms): 492 to 1,341 s each on 16 vCPUs (AMD EPYC, Intel Xeon).", "PBEsol permittivity and Born charges by perturbation theory in VASP, 2 runs (20 atoms): 672 to 715 s each on 16 vCPUs (AMD EPYC).", "r²SCAN+rVV10 forces on displaced atoms in VASP, 4 runs (20 atoms): 474 to 722 s each on 16 vCPUs (AMD EPYC).", "r²SCAN+rVV10 forces on a crystal that slides across the grid in VASP, 2 runs (20 atoms): 368 to 510 s each on 16 vCPUs (Intel Xeon).", "LDA relaxation in VASP, 4 runs (10 to 20 atoms): 52 to 279 s each on 16 vCPUs (AMD EPYC).", "LDA forces on displaced atoms in VASP (20 atoms): 485 s on 16 vCPUs (AMD EPYC).", "r²SCAN+rVV10 relaxation under constant forces in VASP, 2 runs (20 atoms): 959 to 982 s each on 16 vCPUs (AMD EPYC).", "r²SCAN+rVV10 levels on a fine mesh in VASP (20 atoms): 247 s on 16 vCPUs (Intel Xeon).", "PBEsol relaxation under constant forces in VASP, 2 runs (20 atoms): 206 s each on 16 vCPUs (AMD EPYC, Intel Xeon).", "PBEsol levels on a fine mesh in VASP, 5 runs (10 to 20 atoms): 82 to 192 s each on 16 vCPUs (AMD EPYC).", "LDA permittivity and Born charges by perturbation theory in VASP (20 atoms): 535 s on 16 vCPUs (AMD EPYC).", "LDA relaxation under constant forces in VASP, 2 runs (20 atoms): 134 to 190 s each on 16 vCPUs (AMD EPYC).", "LDA levels on a fine mesh in VASP (20 atoms): 139 s on 16 vCPUs (AMD EPYC).", "HSE06 single point in VASP, 4 runs (10 to 20 atoms): 325 to 748 s each on 32 vCPUs (AMD EPYC).", "dielectric-dependent hybrid single point in VASP (20 atoms): 238 s on 32 vCPUs (AMD EPYC).", "a relaxation with the learned potential PET-MAD (20 atoms): 31 s on 8 vCPUs (AMD EPYC)."]}